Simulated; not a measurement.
{"formula": "RhVO4", "space_group": "Cmcm", "property": "electric field gradients and quadrupole couplings", "method": {"name": "r²SCAN", "program": "dft", "known_error": "In our tests on 74 crystals, 83 quadrupole couplings of various elements lay typically 10% from the measured ones, and within 25% four times in five, though small ones can be far off."}, "notes": ["The gradients are for atoms at rest. Vzz is the tensor's principal value of largest size. A coupling is the size of eQVzz/h, for the isotope's tabulated quadrupole moment Q (Stone, IAEA, INDC(NDS)-0833, 2021). A site's number counts its element's sites in the structure's order."], "caution": "The crystal's structure or ground state is in some doubt; see the notes after the results.", "structure": {"cell": {"a": 5.555, "b": 8.363, "c": 6.203}, "sites": [["Rh", "4a", 0, 0, 0], ["V", "4c", 0, 0.3536, 0.25], ["O", "8f", 0, 0.2356, 0.0357], ["O", "8g", 0.2344, 0.9778, 0.25]], "relaxed_in": "r²SCAN", "starting_structure": "a calculated one from the Open Quantum Materials Database"}, "values": {"sites": {"Rh": {"Vzz_1e21_V_per_m2": -3.97, "asymmetry": 0.15}, "V": {"Vzz_1e21_V_per_m2": 3.28, "asymmetry": 0.05, "Vzz_axis": "along c", "isotope": "51V", "quadrupole_coupling_size_MHz": 4.12, "highest_NQR_line_MHz": 0.883}, "O1": {"Vzz_1e21_V_per_m2": 4.98, "asymmetry": 0.14, "isotope": "17O", "quadrupole_coupling_size_MHz": 3.08, "highest_NQR_line_MHz": 0.921}, "O2": {"Vzz_1e21_V_per_m2": -8.8, "asymmetry": 0.11, "isotope": "17O", "quadrupole_coupling_size_MHz": 5.44, "highest_NQR_line_MHz": 1.63}}}, "ground_state": {"method": "r²SCAN", "program": "dft", "energy_above_hull_meV_per_atom": 0, "magnetic_order": "none"}, "notes_on_the_results": {"notes": ["By Löwdin's projections, V's d orbitals hold 3.27 electrons, and dxy + dx²−y² − (dxz + dyz)/2 − dz² is +0.03, with z along the axis of Vzz. These counts move charge from anions to cations, so they compare only between sites with like neighbours, and to about 0.03 electron. A positive imbalance makes Vzz more positive, but uneven p orbitals, which aren't counted, often outweigh it.", "The remaining notes are on the crystal's structure and ground state.", "In our tests on compounds of Rh, Ir, Pd, Pt or Au with oxygen or a halogen, so narrow a gap in r²SCAN was typically 45 to 65% narrower than HSE06's, which may itself be too wide."]}, "run_times": {"this_property": ["r²SCAN single point with electric field gradients (12 atoms, 288 k-points): 13 s on 4 vCPUs (AMD EPYC).", "r²SCAN single point (12 atoms, 288 k-points): 9 s on 4 vCPUs (AMD EPYC).", "Together these used 88 vCPU-seconds."]}}